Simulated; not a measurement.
{"formula": "LiF", "space_group": "Fm-3m", "property": "the elastic constants, and the bulk, shear and Young's moduli", "method": {"name": "small strains, starting from the crystal as relaxed in vdW-DF3-opt2", "program": "VASP 6.6.1", "run_in": "vdW-DF3-opt2", "as_run": ["VASP strained the relaxed crystal, in vdW-DF3-opt2."], "in_general": "The cell is strained slightly along each independent direction, its atoms are relaxed, and the elastic constants are read from the stresses, in the ground state's own method and magnetic order. The moduli are Hill's means for a dense polycrystal at 0 K. They say how a perfect crystal gives at first, and nothing of when it yields or breaks. Our DFT code, VASP or ABINIT gives the forces and stresses, and our own scripts fit the constants to them. Outside our DFT code they also relax the atoms, and they correct VASP's stress for its cutoff."}, "notes": ["VASP strained the relaxed crystal, in vdW-DF3-opt2."], "structure": {"cell": {"a": 4.014}, "sites": [["Li", "4a", 0, 0, 0], ["F", "4b", 0.5, 0.5, 0.5]], "relaxed_in": "vdW-DF3-opt2", "starting_structure": "a measured one from the Crystallography Open Database"}, "values": {"bulk_modulus_in_GPa": 73, "shear_modulus_in_GPa": 54, "Young's_modulus_in_GPa": 130}, "notes_on_the_results": {"notes": ["Elastic constants in GPa (atoms relaxed under strains of about 1%): C₁₁ = 129, C₁₂ = 45.1, C₄₄ = 63.5.", "A polycrystal, by Hill's mean: bulk modulus 73.1 GPa, shear modulus 53.8 GPa, Young's modulus 130 GPa, Poisson's ratio 0.20."]}, "run_times": {"this_calculation": ["The learned potential PET-OMat, finite-difference Hessian to precondition DFT's relaxation, 2 runs (2 atoms): 1 s each on 4 vCPUs.", "VASP, vdW-DF3-opt2 relaxation in a fixed cell for the elastic constants, 2 runs (2 atoms, 10×10×10 k-mesh, 1 step): 14 to 19 s each on 16 vCPUs (AMD EPYC).", "Together these used 8.9 vCPU-minutes."]}}